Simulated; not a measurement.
{"material": "amorphous SiO₂/largely crystalline HfO₂ with an oxide layer of 75% Yb and 25% Sr", "family": "dipole layers between amorphous silica and largely crystalline hafnia", "design": {"dopant": "Yb", "codopant": "Sr", "share": 25}, "added_cations_1e14_per_cm2": {"Sr": 1.81, "Yb": 5.44}, "method": "Learned potentials made this structure. NEP89 quenched the two films, and PET-MAD relaxed them, and then, with every mass set to 25 u, melted the middle of the stack at 5000 K, held it at 3200 K for 4.5 ps, cooled it to 1400 K in 9 ps and then to 100 K, and relaxed it. r²SCAN in VASP at 420 eV (PAW, Γ point, dipole correction) then relaxed it for up to 12 steps, towards 0.12 eV/Å. Atoms tagged 0 stayed where the potentials put them, and those tagged 2 moved as one body. A threshold shift is the vacuum step of a blank, which is the same stack with a layer of HfO₂, less this stack's. The learned potential is poor for open 4f shells, so it melted Lu in place of Yb, and only the DFT relaxation tells the two apart. There Yb is trivalent, with its 4f electrons held in the core, so their levels are left out of the gap. Our DFT code has no PAW file of Eu, Gd or Yb with 4f in the core, so VASP calculated these cells. The undoped ones are our DFT code's.", "check_against_measurements": "This method missed its check: for six elements, differences between mean shifts were 0.32 V off, where 0.25 was allowed and predicting no change gives 0.44. That supports a large change's direction, and not its size. The other quantities are unchecked. Measured with Sr alone, in other stacks: the most negative of five caps of unknown dose (Kirsch et al., Applied Physics Letters, 2008), whose shifts were 0.25 to 0.6 V in size (Sivasubramani et al., VLSI Symposium 2007). No measured shift was compared for Yb.", "limits": "There is no silicon channel, gate metal or fixed charge, and the layer was put at the interface by hand. The potentials have no explicit long-range electrostatics. PET-MAD's energies favour large dipoles more than r²SCAN's do, so it probably exaggerates differences between layers. The slab's free faces can set its gap. The melt's height is fixed by an assumed volume for each oxide, which the added thickness mostly repeats.", "note": "This is one small glass. Its step scatters from glass to glass by 0.6 to 1.2 V, depending on the layer, so only the mean of many is a prediction. A state's shares are of its weight inside VASP's PAW spheres, and another division would give other shares.", "zero_of_the_shifts": "The blank only adds HfO₂ to HfO₂, which should shift nothing, yet its vacuum step lies 0.26 ± 0.05 V from that of the stack with no layer, for an unknown cause. So the zero of these shifts is unsure by about that much, and those from the blank were mostly more negative than the measured ones.", "threshold_shift_of_all_cells_V": {"mean": -0.468, "standard_error": 0.078, "cells": 127, "mean_from_the_stack_with_no_layer": -0.205}, "r2SCAN": {"vacuum_step_hafnia_less_silica_eV": -0.495, "slab_gap_eV": 4.023, "highest_filled_state_shares": {"O": 0.94, "Si": 0.0, "Hf": 0.06, "Sr": 0.0, "Yb": 0.0}, "lowest_empty_state_shares": {"O": 0.19, "Si": 0.0, "Hf": 0.78, "Sr": 0.0, "Yb": 0.02}, "threshold_shift_V": -1.054, "largest_force_left_eV_per_angstrom": 0.219, "dopants": {"Sr": {"effective_coordination_number": 5.43, "oxygen_bond_angstrom": 2.575, "share_of_its_oxygens_on_Si": 0.58, "share_of_its_oxygens_on_Hf": 0.5}, "Yb": {"effective_coordination_number": 5.3, "oxygen_bond_angstrom": 2.219, "share_of_its_oxygens_on_Si": 0.46, "share_of_its_oxygens_on_Hf": 0.61}}, "Si_O_Si_bridges": 41, "oxygens_on_one_Si": 15, "O_O_bonds": 0}, "structure_from_the_learned_potentials": {"cell_angstrom": [10.5, 10.5, 29.0], "elements": "O O Si O O O O O O O Si O O O Si Si O O Si Si O O Si Si O O Si O Si Si O Si Si Si Si Si O Si Si O Si O Si O O O O O Si O O O O O O Si O O O O O O O Si O O Si O O O O O Hf O O Hf O O O O O Hf Hf Hf O Hf O O O O Hf O O O Hf O O Hf Hf O O O O O O O Hf O O O Hf Hf Hf O O O O O O O O Hf O O O Hf Hf Hf O Hf O Hf O O Hf O O O O Hf Hf Hf O O O Sr Yb O Yb Yb O O O Yb O O Yb O O Sr O O Yb", "tags": "0101110100101101000010010111110001110000000001010000111101111101111110002112122122111122222122111122112112122111211221212211211212222112112212211111111111111111111", "positions_angstrom": [[8.918, 8.432, 8.279], [5.476, 0.82, 11.02], [9.775, 1.052, 7.045], [7.738, 10.07, 10.114], [6.916, 7.594, 10.065], [3.506, 9.652, 9.762], [4.837, 8.443, 7.877], [0.646, 4.633, 17.892], [6.283, 1.078, 8.492], [0.777, 1.049, 6.458], [0.108, 9.128, 14.853], [5.702, 6.305, 5.448], [1.085, 10.225, 10.406], [2.242, 5.237, 12.146], [7.134, 6.383, 6.32], [2.483, 9.643, 11.037], [3.78, 4.45, 5.193], [2.109, 9.531, 5.333], [1.842, 8.138, 6.174], [5.511, 2.351, 7.847], [0.535, 8.091, 13.714], [2.535, 3.349, 7.147], [4.111, 5.93, 5.844], [7.881, 3.852, 10.255], [6.579, 3.515, 7.624], [0.549, 4.762, 15.416], [0.488, 1.132, 9.892], [4.737, 6.649, 9.835], [9.938, 4.547, 14.204], [8.215, 8.484, 9.809], [4.159, 5.885, 7.468], [8.142, 3.76, 7.346], [2.794, 3.078, 8.716], [0.92, 3.612, 16.61], [3.438, 4.464, 11.354], [9.352, 2.591, 12.246], [8.94, 2.442, 6.746], [2.239, 0.499, 6.031], [9.228, 8.556, 6.688], [8.087, 7.658, 5.919], [5.133, 6.892, 8.311], [8.111, 5.044, 6.321], [3.501, 2.99, 5.882], [4.367, 2.756, 8.916], [4.866, 2.257, 6.372], [10.24, 1.736, 11.2], [2.849, 6.98, 5.525], [6.806, 4.988, 10.396], [3.508, 9.333, 8.206], [3.264, 0.193, 7.312], [6.653, 6.576, 7.863], [2.259, 8.384, 7.743], [9.35, 7.958, 10.874], [2.214, 8.153, 11.559], [5.168, 6.213, 15.362], [4.34, 1.394, 12.036], [0.204, 7.961, 6.231], [3.711, 2.861, 11.689], [7.472, 2.285, 10.385], [6.623, 6.944, 12.347], [4.98, 1.413, 13.524], [2.713, 4.388, 9.781], [8.663, 4.085, 8.857], [6.759, 0.857, 10.034], [3.137, 0.25, 12.075], [8.919, 3.965, 11.503], [5.98, 6.312, 10.918], [1.719, 2.035, 9.318], [10.423, 3.106, 13.444], [9.102, 10.183, 6.436], [2.8, 1.732, 5.1], [9.939, 0.973, 8.665], [10.358, 7.962, 23.473], [7.717, 7.05, 14.772], [3.859, 8.16, 13.844], [6.857, 2.714, 23.476], [9.027, 6.32, 17.336], [1.61, 4.008, 23.848], [3.358, 1.239, 22.086], [3.481, 0.984, 17.874], [10.356, 9.214, 21.89], [3.358, 2.713, 23.474], [6.506, 1.827, 14.815], [0.067, 9.052, 19.711], [10.054, 5.778, 13.198], [0.618, 6.695, 17.103], [8.608, 1.569, 23.9], [3.358, 6.49, 22.088], [6.859, 6.489, 22.088], [8.606, 9.258, 23.848], [8.608, 5.377, 22.375], [8.839, 8.056, 19.68], [10.359, 6.492, 22.084], [1.607, 1.567, 23.898], [5.381, 10.469, 18.126], [5.34, 1.073, 16.256], [4.354, 8.912, 17.33], [0.02, 3.921, 19.795], [3.358, 7.963, 23.475], [5.107, 1.567, 23.899], [4.83, 0.199, 20.082], [10.259, 8.348, 16.239], [10.357, 1.24, 22.087], [9.848, 10.486, 18.621], [6.443, 7.144, 17.512], [5.108, 6.817, 23.9], [5.737, 7.605, 14.022], [6.857, 9.213, 21.891], [10.357, 3.964, 21.893], [5.926, 3.504, 15.588], [7.866, 6.561, 18.892], [8.51, 1.253, 17.976], [6.859, 7.962, 23.475], [1.6, 10.471, 20.264], [6.941, 4.617, 18.153], [5.104, 4.008, 23.848], [8.604, 4.009, 23.85], [6.248, 9.298, 14.853], [6.858, 1.24, 22.088], [6.631, 1.817, 18.624], [8.61, 6.817, 23.9], [5.108, 0.127, 22.375], [1.07, 7.711, 18.667], [8.933, 2.694, 19.401], [3.357, 3.963, 21.89], [6.68, 3.543, 19.715], [4.262, 6.956, 16.96], [1.606, 0.127, 22.372], [5.241, 5.178, 20.305], [5.107, 5.377, 22.375], [5.107, 9.257, 23.848], [8.606, 0.128, 22.375], [6.857, 3.962, 21.892], [1.812, 2.885, 19.699], [3.067, 1.241, 19.748], [1.606, 9.258, 23.846], [1.524, 5.342, 20.311], [8.65, 5.15, 20.204], [3.358, 9.212, 21.891], [10.358, 2.713, 23.476], [3.357, 4.59, 19.786], [1.607, 5.378, 22.375], [1.606, 6.817, 23.9], [7.307, 9.982, 17.828], [8.297, 1.786, 13.19], [3.561, 10.25, 15.122], [7.86, 8.739, 16.148], [4.773, 5.307, 11.762], [7.171, 5.306, 16.051], [8.922, 7.516, 12.965], [9.108, 9.606, 14.38], [8.533, 4.176, 14.859], [2.417, 3.146, 16.357], [4.362, 2.929, 17.074], [8.097, 1.207, 15.959], [2.347, 6.94, 16.034], [9.85, 1.365, 14.818], [3.754, 5.293, 17.955], [4.492, 2.95, 19.346], [0.976, 6.51, 10.334], [1.006, 10.456, 14.989], [10.325, 2.411, 16.664], [2.261, 6.904, 13.529]]}, "structure_after_r2SCAN": {"cell_angstrom": [10.5, 10.5, 29.0], "elements": "O O Si O O O O O O O Si O O O Si Si O O Si Si O O Si Si O O Si O Si Si O Si Si Si Si Si O Si Si O Si O Si O O O O O Si O O O O O O Si O O O O O O O Si O O Si O O O O O Hf O O Hf O O O O O Hf Hf Hf O Hf O O O O Hf O O O Hf O O Hf Hf O O O O O O O Hf O O O Hf Hf Hf O O O O O O O O Hf O O O Hf Hf Hf O Hf O Hf O O Hf O O O O Hf Hf Hf O O O Sr Yb O Yb Yb O O O Yb O O Yb O O Sr O O Yb", "tags": "0101110100101101000010010111110001110000000001010000111101111101111110002112122122111122222122111122112112122111211221212211211212222112112212211111111111111111111", "positions_angstrom": [[8.918, 8.432, 8.279], [5.493, 0.79, 11.022], [9.775, 1.052, 7.045], [7.762, 10.111, 10.11], [6.938, 7.623, 10.048], [3.496, 9.636, 9.765], [4.837, 8.443, 7.877], [0.992, 4.888, 17.663], [6.283, 1.078, 8.492], [0.777, 1.049, 6.458], [0.351, 9.295, 14.862], [5.702, 6.305, 5.448], [1.098, 10.223, 10.431], [2.356, 5.228, 12.222], [7.134, 6.383, 6.32], [2.502, 9.641, 11.062], [3.78, 4.45, 5.193], [2.109, 9.531, 5.333], [1.842, 8.138, 6.174], [5.511, 2.351, 7.847], [0.774, 8.066, 13.933], [2.535, 3.349, 7.147], [4.111, 5.93, 5.844], [7.878, 3.886, 10.256], [6.579, 3.515, 7.624], [1.009, 5.005, 15.084], [0.509, 1.116, 9.875], [4.741, 6.686, 9.84], [10.305, 4.762, 13.967], [8.228, 8.524, 9.807], [4.159, 5.885, 7.468], [8.142, 3.76, 7.346], [2.794, 3.078, 8.716], [1.374, 3.918, 16.353], [3.494, 4.442, 11.374], [9.464, 2.689, 12.2], [8.94, 2.442, 6.746], [2.239, 0.499, 6.031], [9.228, 8.556, 6.688], [8.087, 7.658, 5.919], [5.133, 6.892, 8.311], [8.111, 5.044, 6.321], [3.501, 2.99, 5.882], [4.367, 2.756, 8.916], [4.866, 2.257, 6.372], [10.266, 1.772, 11.152], [2.849, 6.98, 5.525], [6.854, 5.06, 10.384], [3.508, 9.333, 8.206], [3.264, 0.193, 7.312], [6.653, 6.576, 7.863], [2.259, 8.384, 7.743], [9.378, 8.059, 10.878], [2.249, 8.168, 11.646], [5.422, 6.408, 15.221], [4.38, 1.385, 12.053], [0.204, 7.961, 6.231], [3.75, 2.843, 11.703], [7.436, 2.33, 10.405], [6.533, 7.067, 12.319], [5.075, 1.433, 13.517], [2.709, 4.361, 9.816], [8.663, 4.085, 8.857], [6.767, 0.881, 10.036], [3.158, 0.268, 12.078], [8.972, 4.028, 11.448], [5.986, 6.355, 10.914], [1.733, 2.01, 9.286], [10.635, 3.249, 13.268], [9.102, 10.183, 6.436], [2.8, 1.732, 5.1], [9.939, 0.973, 8.665], [10.584, 8.126, 23.3], [7.911, 7.327, 14.661], [4.06, 8.378, 13.907], [7.084, 2.878, 23.303], [9.293, 6.447, 17.161], [1.837, 4.172, 23.674], [3.584, 1.403, 21.913], [3.724, 1.159, 17.755], [10.583, 9.378, 21.717], [3.584, 2.877, 23.301], [6.737, 1.664, 14.693], [0.32, 9.241, 19.596], [10.314, 5.944, 12.873], [0.858, 6.947, 17.016], [8.834, 1.733, 23.727], [3.584, 6.654, 21.915], [7.085, 6.653, 21.914], [8.833, 9.422, 23.675], [8.835, 5.541, 22.202], [9.138, 8.185, 19.456], [10.585, 6.656, 21.911], [1.833, 1.731, 23.725], [5.576, 10.608, 18.07], [5.624, 1.156, 16.246], [4.581, 9.075, 17.228], [0.312, 4.103, 19.589], [3.584, 8.127, 23.302], [5.334, 1.731, 23.726], [5.035, 0.387, 19.982], [10.431, 8.687, 16.312], [10.584, 1.404, 21.914], [10.002, 10.746, 18.7], [6.734, 7.409, 17.31], [5.335, 6.981, 23.727], [5.96, 7.929, 13.972], [7.083, 9.377, 21.718], [10.583, 4.128, 21.72], [6.363, 3.467, 15.394], [8.1, 6.744, 18.673], [8.631, 1.386, 17.933], [7.086, 8.126, 23.302], [1.856, 10.646, 20.112], [7.083, 4.82, 17.922], [5.33, 4.172, 23.675], [8.831, 4.173, 23.677], [6.6, 9.698, 14.682], [7.084, 1.404, 21.915], [6.808, 2.048, 18.538], [8.837, 6.981, 23.727], [5.334, 0.291, 22.202], [1.367, 7.92, 18.561], [9.135, 2.969, 19.165], [3.584, 4.127, 21.717], [7.037, 3.81, 19.564], [4.515, 7.132, 16.822], [1.833, 0.291, 22.199], [5.496, 5.369, 20.155], [5.334, 5.541, 22.202], [5.334, 9.421, 23.675], [8.833, 0.292, 22.202], [7.084, 4.126, 21.719], [1.964, 3.032, 19.54], [3.295, 1.459, 19.611], [1.832, 9.422, 23.673], [1.75, 5.502, 20.144], [8.747, 5.314, 20.028], [3.584, 9.376, 21.718], [10.584, 2.877, 23.303], [3.628, 4.792, 19.631], [1.833, 5.542, 22.202], [1.833, 6.981, 23.727], [7.5, 10.142, 17.823], [8.46, 1.912, 13.213], [3.682, 10.469, 15.21], [8.104, 8.994, 16.081], [4.836, 5.279, 11.726], [7.415, 5.439, 15.825], [9.223, 7.759, 12.989], [9.41, 9.733, 14.222], [8.925, 4.536, 14.708], [2.904, 3.494, 16.224], [4.818, 3.098, 16.982], [8.442, 1.246, 15.919], [2.594, 7.134, 15.985], [10.153, 1.559, 14.742], [4.075, 5.528, 17.851], [4.65, 3.141, 19.217], [0.888, 6.339, 10.568], [1.251, 10.62, 14.915], [10.819, 2.7, 16.349], [2.538, 6.966, 13.575]]}, "run_times": ["melt and quench of 2 cells with the learned potential PET-MAD, 64 runs (163 atoms): 2,283 to 5,986 s each on 4 vCPUs (AMD EPYC, Intel Xeon).", "r²SCAN relaxation in VASP, 127 runs (163 atoms): 1,312 to 5,011 s each on 16 vCPUs (AMD EPYC, Intel Xeon).", "HSE06 single point in VASP, 4 runs (163 atoms): 970 to 1,998 s each on 16 vCPUs (AMD EPYC)."]}